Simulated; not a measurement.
{"material": "amorphous Hf₀.₈Si₀.₂O₂ on 4H-SiC", "family": "amorphous insulators on GaN and silicon carbide", "design": {"channel": "4H-SiC", "host": "Hf", "guest": "Si", "share": 0.2, "nitrogen": 0}, "what": "one periodic stack of amorphous Hf₀.₈Si₀.₂O₂ and 4H-SiC(0001), with two interfaces", "formula": "Hf24C120H24O72Si126", "method": "Quenched from the melt with the learned potential PET-MAD, and partly relaxed in r²SCAN with the channel's inner planes held. The barriers use this stack's line-up, HSE06 edges for the channel, and dielectric-dependent PBE0 edges for the vibrating glass. The channel is two mirrored halves, whose backs are capped with hydrogen and face each other across a gap.", "check_against_measurements": {"summary": "Barriers for holes were compared with 18 photoemission values from three groups, mostly of simple oxides on GaN. A change of insulator within one group's values was 0.63 eV off, against 1.03 eV for predicting no change, but among the metal oxides alone it was hardly better than predicting no change. Barriers for electrons failed the same check (1.6 eV off, no better than no change), and oxynitrides, the interface's own dipole and the other properties are unchecked.", "properties": {"barrier for holes": {"bar": "missed, with an error in a change of 0.63 eV, where 0.5 was allowed and predicting no change gives 1.03", "least_change_taken_as_resolved": "0.65 eV"}}, "failed": {"barrier for electrons": "an error in a change of 1.63 eV, against a bar of 0.50 and 1.60 for predicting no change"}}, "known_limit": "Against 12 measured cases on GaN and SiC, ten of this method's conduction edges were within about 0.8 eV, as often high as low. MgO's was about 3 eV too low, and that of an oxide of Al and Ti 1.5 eV too high. So a change in the barrier for electrons between insulators was no better than predicting none.", "caveats": ["By our own rule, a cell is partly crystallised if its cations' strongest Bragg peak is over half a perfect crystal's. Glassy ones have 0.15 to 0.4 of it, and some lie between.", "The hybrid's gaps of these glasses can miss those of real films by about 2 eV either way. Silica's is 9.9 eV against a measured 8.9 (Afanas'ev and Stesmans, 2000), and MgO's barriers on GaN are 2.3 eV for holes and 0.1 for electrons, against a measured 1.2 and 2.8 (Supardan and colleagues, 2019)."], "against_photoemission": "This very pair wasn't compared. In the check's HfO₂ on 4H-SiC, the insulator's conduction edge over the channel's valence edge is 0.23 eV above one group's measured value, and the barrier for holes is 0.57 eV above one group's measured value. This design may miss by another amount.", "quench_ps": 13.8, "partly_crystallised": false, "strongest_bragg_peak_of_the_cations": 0.29, "barriers_ev": {"electrons": 1.638, "holes": 1.822}, "r2scan_gap_at_one_k_point_ev": 3.049, "largest_force_left_ev_angstrom": 0.056, "structure_from_learned_potential": {"lattice_angstrom": [[9.228, 5.328, 0.0], [-9.228, 5.328, 0.0], [0.0, 0.0, 43.431]], "sites_fractional": [["Si", 0.0027, 0.5, 0.6309], ["Si", 0.1692, 0.8365, 0.632], ["Si", 0.0006, 0.0009, 0.6304], ["Si", 0.1663, 0.3306, 0.6295], ["Si", 0.3345, 0.6682, 0.6317], ["Si", 0.3386, 0.171, 0.633], ["Si", 0.501, 0.5002, 0.6304], ["Si", 0.6713, 0.8359, 0.6298], ["Si", 0.4997, 0.9992, 0.633], ["Si", 0.6715, 0.3354, 0.6312], ["Si", 0.8383, 0.6678, 0.6311], ["Si", 0.8345, 0.1674, 0.6286], ["C", 0.1691, 0.6691, 0.6172], ["C", 0.3358, 0.0026, 0.6177], ["C", 0.1691, 0.165, 0.6169], ["C", 0.3341, 0.5012, 0.6166], ["C", 0.5022, 0.8337, 0.6175], ["C", 0.5032, 0.335, 0.6168], ["C", 0.6698, 0.6679, 0.6169], ["C", 0.8354, 0.0006, 0.615], ["C", 0.6656, 0.1655, 0.6169], ["C", 0.8372, 0.5022, 0.6164], ["C", 0.0023, 0.8351, 0.617], ["C", 0.0011, 0.3338, 0.6155], ["Si", 0.1671, 0.6673, 0.5734], ["Si", 0.3338, 0.0007, 0.5738], ["Si", 0.1672, 0.1659, 0.5731], ["Si", 0.3334, 0.5005, 0.5731], ["Si", 0.5001, 0.8334, 0.5734], ["Si", 0.5003, 0.3333, 0.5733], ["Si", 0.6673, 0.6668, 0.573], ["Si", 0.8337, 0.9999, 0.5722], ["Si", 0.6657, 0.1661, 0.5732], ["Si", 0.834, 0.5005, 0.5731], ["Si", 0.0005, 0.8336, 0.5732], ["Si", 0.0001, 0.3337, 0.5725], ["C", 0.1667, 0.5, 0.5586], ["C", 0.3333, 0.8333, 0.5586], ["C", 0.1667, 1.0, 0.5586], ["C", 0.3333, 0.3333, 0.5586], ["C", 0.5, 0.6667, 0.5586], ["C", 0.5, 0.1667, 0.5586], ["C", 0.6667, 0.5, 0.5586], ["C", 0.8333, 0.8333, 0.5586], ["C", 0.6667, 1.0, 0.5586], ["C", 0.8333, 0.3333, 0.5586], ["C", 0.0, 0.6667, 0.5586], ["C", 0.0, 0.1667, 0.5586], ["Si", 0.1667, 0.5, 0.515], ["Si", 0.3333, 0.8333, 0.515], ["Si", 0.1667, 1.0, 0.515], ["Si", 0.3333, 0.3333, 0.515], ["Si", 0.5, 0.6667, 0.515], ["Si", 0.5, 0.1667, 0.515], ["Si", 0.6667, 0.5, 0.515], ["Si", 0.8333, 0.8333, 0.515], ["Si", 0.6667, 1.0, 0.515], ["Si", 0.8333, 0.3333, 0.515], ["Si", 0.0, 0.6667, 0.515], ["Si", 0.0, 0.1667, 0.515], ["C", 0.1667, 0.6667, 0.5005], ["C", 0.3333, 0.0, 0.5005], ["C", 0.1667, 0.1667, 0.5005], ["C", 0.3333, 0.5, 0.5005], ["C", 0.5, 0.8333, 0.5005], ["C", 0.5, 0.3333, 0.5005], ["C", 0.6667, 0.6667, 0.5005], ["C", 0.8333, 0.0, 0.5005], ["C", 0.6667, 0.1667, 0.5005], ["C", 0.8333, 0.5, 0.5005], ["C", 0.0, 0.8333, 0.5005], ["C", 0.0, 0.3333, 0.5005], ["Si", 0.1667, 0.6667, 0.457], ["Si", 0.3333, 0.0, 0.457], ["Si", 0.1667, 0.1667, 0.457], ["Si", 0.3333, 0.5, 0.457], ["Si", 0.5, 0.8333, 0.457], ["Si", 0.5, 0.3333, 0.457], ["Si", 0.6667, 0.6667, 0.457], ["Si", 0.8333, 0.0, 0.457], ["Si", 0.6667, 0.1667, 0.457], ["Si", 0.8333, 0.5, 0.457], ["Si", 0.0, 0.8333, 0.457], ["Si", 0.0, 0.3333, 0.457], ["C", 1.0, 0.5, 0.4427], ["C", 0.1667, 0.8333, 0.4427], ["C", 0.0, 0.0, 0.4427], ["C", 0.1667, 0.3333, 0.4427], ["C", 0.3333, 0.6667, 0.4427], ["C", 0.3333, 0.1667, 0.4427], ["C", 0.5, 0.5, 0.4427], ["C", 0.6667, 0.8333, 0.4427], ["C", 0.5, 1.0, 0.4427], ["C", 0.6667, 0.3333, 0.4427], ["C", 0.8333, 0.6667, 0.4427], ["C", 0.8333, 0.1667, 0.4427], ["Si", 1.0, 0.5, 0.3991], ["Si", 0.1667, 0.8333, 0.3991], ["Si", 0.0, 0.0, 0.3991], ["Si", 0.1667, 0.3333, 0.3991], ["Si", 0.3333, 0.6667, 0.3991], ["Si", 0.3333, 0.1667, 0.3991], ["Si", 0.5, 0.5, 0.3991], ["Si", 0.6667, 0.8333, 0.3991], ["Si", 0.5, 1.0, 0.3991], ["Si", 0.6667, 0.3333, 0.3991], ["Si", 0.8333, 0.6667, 0.3991], ["Si", 0.8333, 0.1667, 0.3991], ["C", 0.1667, 0.6667, 0.3846], ["C", 0.3333, 0.0, 0.3846], ["C", 0.1667, 0.1667, 0.3846], ["C", 0.3333, 0.5, 0.3846], ["C", 0.5, 0.8333, 0.3846], ["C", 0.5, 0.3333, 0.3846], ["C", 0.6667, 0.6667, 0.3846], ["C", 0.8333, 0.0, 0.3846], ["C", 0.6667, 0.1667, 0.3846], ["C", 0.8333, 0.5, 0.3846], ["C", 0.0, 0.8333, 0.3846], ["C", 0.0, 0.3333, 0.3846], ["H", 0.1667, 0.6667, 0.3599], ["H", 0.3333, 0.0, 0.3599], ["H", 0.1667, 0.1667, 0.3599], ["H", 0.3333, 0.5, 0.3599], ["H", 0.5, 0.8333, 0.3599], ["H", 0.5, 0.3333, 0.3599], ["H", 0.6667, 0.6667, 0.3599], ["H", 0.8333, 0.0, 0.3599], ["H", 0.6667, 0.1667, 0.3599], ["H", 0.8333, 0.5, 0.3599], ["H", 0.0, 0.8333, 0.3599], ["H", 0.0, 0.3333, 0.3599], ["Si", 0.0017, 0.5058, 0.9999], ["Si", 0.165, 0.835, 0.0019], ["Si", 0.9998, 0.0107, 0.0034], ["Si", 0.174, 0.3397, 0.9978], ["Si", 0.3322, 0.6718, 0.9997], ["Si", 0.329, 0.1682, 0.999], ["Si", 0.5023, 0.5034, 0.9985], ["Si", 0.6713, 0.8359, 0.9986], ["Si", 0.5021, 0.0054, 0.9998], ["Si", 0.6679, 0.3366, 0.001], ["Si", 0.8297, 0.6674, 0.9996], ["Si", 0.8309, 0.1684, 0.0007], ["C", 0.1664, 0.6698, 0.0157], ["C", 0.3334, 0.0026, 0.0136], ["C", 0.1698, 0.174, 0.0157], ["C", 0.3363, 0.5062, 0.0135], ["C", 0.5021, 0.8372, 0.0127], ["C", 0.4987, 0.3343, 0.0134], ["C", 0.6656, 0.6684, 0.0146], ["C", 0.8303, 0.0037, 0.0155], ["C", 0.667, 0.1697, 0.0155], ["C", 0.8345, 0.5029, 0.0144], ["C", 0.9987, 0.8378, 0.014], ["C", 0.0017, 0.336, 0.0121], ["Si", 0.1666, 0.667, 0.0586], ["Si", 0.3336, 0.0007, 0.0578], ["Si", 0.168, 0.1688, 0.0584], ["Si", 0.3341, 0.5011, 0.0574], ["Si", 0.5005, 0.8337, 0.0573], ["Si", 0.4994, 0.3336, 0.0575], ["Si", 0.666, 0.6667, 0.0577], ["Si", 0.8321, 0.0005, 0.0586], ["Si", 0.6668, 0.1669, 0.0585], ["Si", 0.8335, 0.5005, 0.058], ["Si", 0.9995, 0.8337, 0.0581], ["Si", 0.0006, 0.3337, 0.0572], ["C", 0.1667, 0.5, 0.0723], ["C", 0.3333, 0.8333, 0.0723], ["C", 0.1667, 1.0, 0.0723], ["C", 0.3333, 0.3333, 0.0723], ["C", 0.5, 0.6667, 0.0723], ["C", 0.5, 0.1667, 0.0723], ["C", 0.6667, 0.5, 0.0723], ["C", 0.8333, 0.8333, 0.0723], ["C", 0.6667, 1.0, 0.0723], ["C", 0.8333, 0.3333, 0.0723], ["C", 0.0, 0.6667, 0.0723], ["C", 0.0, 0.1667, 0.0723], ["Si", 0.1667, 0.5, 0.1159], ["Si", 0.3333, 0.8333, 0.1159], ["Si", 0.1667, 1.0, 0.1159], ["Si", 0.3333, 0.3333, 0.1159], ["Si", 0.5, 0.6667, 0.1159], ["Si", 0.5, 0.1667, 0.1159], ["Si", 0.6667, 0.5, 0.1159], ["Si", 0.8333, 0.8333, 0.1159], ["Si", 0.6667, 1.0, 0.1159], ["Si", 0.8333, 0.3333, 0.1159], ["Si", 0.0, 0.6667, 0.1159], ["Si", 0.0, 0.1667, 0.1159], ["C", 0.1667, 0.6667, 0.1305], ["C", 0.3333, 0.0, 0.1305], ["C", 0.1667, 0.1667, 0.1305], ["C", 0.3333, 0.5, 0.1305], ["C", 0.5, 0.8333, 0.1305], ["C", 0.5, 0.3333, 0.1305], ["C", 0.6667, 0.6667, 0.1305], ["C", 0.8333, 0.0, 0.1305], ["C", 0.6667, 0.1667, 0.1305], ["C", 0.8333, 0.5, 0.1305], ["C", 0.0, 0.8333, 0.1305], ["C", 0.0, 0.3333, 0.1305], ["Si", 0.1667, 0.6667, 0.1739], ["Si", 0.3333, 0.0, 0.1739], ["Si", 0.1667, 0.1667, 0.1739], ["Si", 0.3333, 0.5, 0.1739], ["Si", 0.5, 0.8333, 0.1739], ["Si", 0.5, 0.3333, 0.1739], ["Si", 0.6667, 0.6667, 0.1739], ["Si", 0.8333, 0.0, 0.1739], ["Si", 0.6667, 0.1667, 0.1739], ["Si", 0.8333, 0.5, 0.1739], ["Si", 0.0, 0.8333, 0.1739], ["Si", 0.0, 0.3333, 0.1739], ["C", 1.0, 0.5, 0.1883], ["C", 0.1667, 0.8333, 0.1883], ["C", 0.0, 0.0, 0.1883], ["C", 0.1667, 0.3333, 0.1883], ["C", 0.3333, 0.6667, 0.1883], ["C", 0.3333, 0.1667, 0.1883], ["C", 0.5, 0.5, 0.1883], ["C", 0.6667, 0.8333, 0.1883], ["C", 0.5, 1.0, 0.1883], ["C", 0.6667, 0.3333, 0.1883], ["C", 0.8333, 0.6667, 0.1883], ["C", 0.8333, 0.1667, 0.1883], ["Si", 1.0, 0.5, 0.2319], ["Si", 0.1667, 0.8333, 0.2319], ["Si", 0.0, 0.0, 0.2319], ["Si", 0.1667, 0.3333, 0.2319], ["Si", 0.3333, 0.6667, 0.2319], ["Si", 0.3333, 0.1667, 0.2319], ["Si", 0.5, 0.5, 0.2319], ["Si", 0.6667, 0.8333, 0.2319], ["Si", 0.5, 1.0, 0.2319], ["Si", 0.6667, 0.3333, 0.2319], ["Si", 0.8333, 0.6667, 0.2319], ["Si", 0.8333, 0.1667, 0.2319], ["C", 0.1667, 0.6667, 0.2464], ["C", 0.3333, 0.0, 0.2464], ["C", 0.1667, 0.1667, 0.2464], ["C", 0.3333, 0.5, 0.2464], ["C", 0.5, 0.8333, 0.2464], ["C", 0.5, 0.3333, 0.2464], ["C", 0.6667, 0.6667, 0.2464], ["C", 0.8333, 0.0, 0.2464], ["C", 0.6667, 0.1667, 0.2464], ["C", 0.8333, 0.5, 0.2464], ["C", 0.0, 0.8333, 0.2464], ["C", 0.0, 0.3333, 0.2464], ["H", 0.1667, 0.6667, 0.2711], ["H", 0.3333, 0.0, 0.2711], ["H", 0.1667, 0.1667, 0.2711], ["H", 0.3333, 0.5, 0.2711], ["H", 0.5, 0.8333, 0.2711], ["H", 0.5, 0.3333, 0.2711], ["H", 0.6667, 0.6667, 0.2711], ["H", 0.8333, 0.0, 0.2711], ["H", 0.6667, 0.1667, 0.2711], ["H", 0.8333, 0.5, 0.2711], ["H", 0.0, 0.8333, 0.2711], ["H", 0.0, 0.3333, 0.2711], ["O", 0.1812, 0.9964, 0.7884], ["Hf", 0.7582, 0.2463, 0.87], ["Hf", 0.6499, 0.1399, 0.7633], ["O", 0.6749, 0.3211, 0.9633], ["O", 0.9392, 0.4433, 0.8563], ["O", 0.6974, 0.8529, 0.6689], ["Hf", 0.4154, 0.5677, 0.8651], ["O", 0.0754, 0.7273, 0.8468], ["O", 0.9124, 0.1975, 0.8922], ["Si", 0.1633, 0.6749, 0.9473], ["O", 0.1076, 0.1483, 0.9137], ["O", 0.8439, 0.6733, 0.6695], ["O", 0.689, 0.3414, 0.6681], ["O", 0.7911, 0.5833, 0.8133], ["Hf", 0.7116, 0.6938, 0.9289], ["O", 0.1985, 0.3517, 0.9608], ["O", 0.644, 0.4639, 0.7152], ["O", 0.2086, 0.1401, 0.8549], ["Si", 0.8388, 0.0137, 0.6823], ["O", 0.8832, 0.8203, 0.843], ["Hf", 0.1164, 0.6044, 0.7524], ["O", 0.9387, 0.1042, 0.8316], ["Hf", 0.1273, 0.9889, 0.9362], ["O", 0.1454, 0.2105, 0.7686], ["O", 0.5079, 0.5002, 0.9607], ["O", 0.3653, 0.1833, 0.7435], ["O", 0.2867, 0.6581, 0.8505], ["O", 0.1606, 0.6904, 0.9113], ["Hf", 0.1082, 0.5521, 0.8231], ["Si", 0.2014, 0.0975, 0.7585], ["O", 0.9515, 0.6162, 0.7258], ["O", 0.3983, 0.2454, 0.9008], ["O", 0.1346, 0.3695, 0.8306], ["O", 0.4721, 0.4609, 0.8392], ["O", 0.0722, 0.6844, 0.7902], ["O", 0.6753, 0.3667, 0.8539], ["O", 0.341, 0.4284, 0.7209], ["O", 0.3086, 0.6826, 0.9622], ["O", 0.5058, 0.5084, 0.6681], ["O", 0.4538, 0.8515, 0.8928], ["Hf", 0.0183, 0.8243, 0.8077], ["Hf", 0.3456, 0.3691, 0.9276], ["O", 0.7427, 0.2698, 0.7305], ["Hf", 0.2685, 0.8197, 0.8749], ["O", 0.3044, 0.156, 0.9613], ["Hf", 0.8483, 0.5832, 0.8583], ["Hf", 0.8409, 0.429, 0.7021], ["O", 0.2136, 0.963, 0.8983], ["O", 0.002, 0.0404, 0.9668], ["O", 0.5046, 0.5743, 0.9066], ["Si", 0.317, 0.1134, 0.8763], ["O", 0.6697, 0.1929, 0.9113], ["Hf", 0.8873, 0.0544, 0.928], ["Hf", 0.0922, 0.2296, 0.8674], ["O", 0.4863, 0.9807, 0.6703], ["Hf", 0.7696, 0.8996, 0.8231], ["O", 0.5967, 0.7743, 0.8538], ["Hf", 0.7583, 0.8859, 0.7511], ["Hf", 0.2088, 0.4778, 0.697], ["O", 0.2073, 0.8174, 0.729], ["Hf", 0.3841, 0.8505, 0.7067], ["O", 0.1647, 0.8405, 0.6696], ["Hf", 0.4396, 0.6096, 0.7649], ["O", 0.8398, 0.7899, 0.7227], ["O", 0.0396, 0.4289, 0.7232], ["O", 0.1018, 0.0025, 0.7298], ["O", 0.1628, 0.3256, 0.6666], ["O", 0.9201, 0.8783, 0.9219], ["O", 0.0053, 0.4903, 0.6684], ["O", 0.5801, 0.7227, 0.7284], ["Hf", 0.0108, 0.2383, 0.7938], ["O", 0.8251, 0.0347, 0.7178], ["O", 0.388, 0.0322, 0.8578], ["O", 0.3507, 0.1897, 0.6704], ["O", 0.5064, 0.4777, 0.7766], ["O", 0.8359, 0.1494, 0.6661], ["O", 0.6954, 0.8429, 0.9616], ["O", 0.329, 0.6684, 0.6703], ["O", 0.0231, 0.5333, 0.9622], ["Si", 0.6613, 0.1772, 0.9477], ["O", 0.5216, 0.033, 0.9619], ["O", 0.8061, 0.1602, 0.9607], ["O", 0.1596, 0.8236, 0.9625], ["O", 0.2472, 0.4086, 0.8901], ["O", 0.8847, 0.8823, 0.7854], ["O", 0.2624, 0.5918, 0.7861], ["O", 0.5939, 0.2405, 0.7926], ["O", 0.7143, 0.9065, 0.9044], ["O", 0.9862, 0.4084, 0.786], ["Hf", 0.4321, 0.3145, 0.7079], ["O", 0.8164, 0.6563, 0.9628], ["O", 0.6053, 0.7877, 0.7873], ["Si", 0.6061, 0.8995, 0.8778], ["Hf", 0.038, 0.8221, 0.7069], ["O", 0.677, 0.0382, 0.8539], ["O", 0.3097, 0.6519, 0.7293], ["O", 0.9767, 0.9967, 0.669], ["Hf", 0.6697, 0.6462, 0.6976], ["Hf", 0.5917, 0.4143, 0.8101], ["O", 0.519, 0.9613, 0.7398], ["O", 0.7938, 0.0795, 0.78], ["O", 0.7803, 0.6084, 0.8973]]}, "structure_after_r2scan": {"lattice_angstrom": [[9.228, 5.328, 0.0], [-9.228, 5.328, 0.0], [0.0, 0.0, 43.431]], "sites_fractional": [["Si", 0.0016, 0.4972, 0.6311], ["Si", 0.1687, 0.8341, 0.6322], ["Si", 0.9992, 0.9989, 0.6305], ["Si", 0.1654, 0.3283, 0.6296], ["Si", 0.3329, 0.6655, 0.6314], ["Si", 0.3371, 0.1684, 0.6329], ["Si", 0.4988, 0.4974, 0.6304], ["Si", 0.6694, 0.8335, 0.6298], ["Si", 0.4983, 0.9968, 0.6329], ["Si", 0.6706, 0.3329, 0.6312], ["Si", 0.8371, 0.6654, 0.6312], ["Si", 0.8332, 0.1648, 0.6289], ["C", 0.1676, 0.6669, 0.6172], ["C", 0.3344, 0.0004, 0.6177], ["C", 0.1679, 0.163, 0.6169], ["C", 0.3328, 0.4989, 0.6165], ["C", 0.501, 0.8314, 0.6174], ["C", 0.5023, 0.3329, 0.6169], ["C", 0.6684, 0.6655, 0.6172], ["C", 0.8341, 0.9985, 0.615], ["C", 0.665, 0.1634, 0.6169], ["C", 0.8364, 0.5002, 0.6165], ["C", 0.0017, 0.8333, 0.6173], ["C", 0.9999, 0.3313, 0.6157], ["Si", 0.1667, 0.6668, 0.5734], ["Si", 0.3336, 0.0004, 0.5738], ["Si", 0.167, 0.1655, 0.5732], ["Si", 0.3332, 0.5001, 0.5731], ["Si", 0.4999, 0.833, 0.5734], ["Si", 0.5002, 0.3328, 0.5734], ["Si", 0.667, 0.6663, 0.5732], ["Si", 0.8335, 0.9996, 0.5723], ["Si", 0.6656, 0.1657, 0.5733], ["Si", 0.834, 0.5001, 0.5732], ["Si", 0.0006, 0.8334, 0.5733], ["Si", 0.9998, 0.3332, 0.5727], ["C", 0.1667, 0.5, 0.5586], ["C", 0.3333, 0.8333, 0.5586], ["C", 0.1667, 1.0, 0.5586], ["C", 0.3333, 0.3333, 0.5586], ["C", 0.5, 0.6667, 0.5586], ["C", 0.5, 0.1667, 0.5586], ["C", 0.6667, 0.5, 0.5586], ["C", 0.8333, 0.8333, 0.5586], ["C", 0.6667, 1.0, 0.5586], ["C", 0.8333, 0.3333, 0.5586], ["C", 0.0, 0.6667, 0.5586], ["C", 0.0, 0.1667, 0.5586], ["Si", 0.1667, 0.5, 0.515], ["Si", 0.3333, 0.8333, 0.515], ["Si", 0.1667, 1.0, 0.515], ["Si", 0.3333, 0.3333, 0.515], ["Si", 0.5, 0.6667, 0.515], ["Si", 0.5, 0.1667, 0.515], ["Si", 0.6667, 0.5, 0.515], ["Si", 0.8333, 0.8333, 0.515], ["Si", 0.6667, 1.0, 0.515], ["Si", 0.8333, 0.3333, 0.515], ["Si", 0.0, 0.6667, 0.515], ["Si", 0.0, 0.1667, 0.515], ["C", 0.1667, 0.6667, 0.5005], ["C", 0.3333, 0.0, 0.5005], ["C", 0.1667, 0.1667, 0.5005], ["C", 0.3333, 0.5, 0.5005], ["C", 0.5, 0.8333, 0.5005], ["C", 0.5, 0.3333, 0.5005], ["C", 0.6667, 0.6667, 0.5005], ["C", 0.8333, 0.0, 0.5005], ["C", 0.6667, 0.1667, 0.5005], ["C", 0.8333, 0.5, 0.5005], ["C", 0.0, 0.8333, 0.5005], ["C", 0.0, 0.3333, 0.5005], ["Si", 0.1667, 0.6667, 0.457], ["Si", 0.3333, 0.0, 0.457], ["Si", 0.1667, 0.1667, 0.457], ["Si", 0.3333, 0.5, 0.457], ["Si", 0.5, 0.8333, 0.457], ["Si", 0.5, 0.3333, 0.457], ["Si", 0.6667, 0.6667, 0.457], ["Si", 0.8333, 0.0, 0.457], ["Si", 0.6667, 0.1667, 0.457], ["Si", 0.8333, 0.5, 0.457], ["Si", 0.0, 0.8333, 0.457], ["Si", 0.0, 0.3333, 0.457], ["C", 1.0, 0.5, 0.4427], ["C", 0.1667, 0.8333, 0.4427], ["C", 0.0, 0.0, 0.4427], ["C", 0.1667, 0.3333, 0.4427], ["C", 0.3333, 0.6667, 0.4427], ["C", 0.3333, 0.1667, 0.4427], ["C", 0.5, 0.5, 0.4427], ["C", 0.6667, 0.8333, 0.4427], ["C", 0.5, 1.0, 0.4427], ["C", 0.6667, 0.3333, 0.4427], ["C", 0.8333, 0.6667, 0.4427], ["C", 0.8333, 0.1667, 0.4427], ["Si", 1.0, 0.5, 0.3991], ["Si", 0.1667, 0.8333, 0.3991], ["Si", 0.0, 0.0, 0.3991], ["Si", 0.1667, 0.3333, 0.3991], ["Si", 0.3333, 0.6667, 0.3991], ["Si", 0.3333, 0.1667, 0.3991], ["Si", 0.5, 0.5, 0.3991], ["Si", 0.6667, 0.8333, 0.3991], ["Si", 0.5, 1.0, 0.3991], ["Si", 0.6667, 0.3333, 0.3991], ["Si", 0.8333, 0.6667, 0.3991], ["Si", 0.8333, 0.1667, 0.3991], ["C", 0.1667, 0.6667, 0.3846], ["C", 0.3333, 0.0, 0.3846], ["C", 0.1667, 0.1667, 0.3846], ["C", 0.3333, 0.5, 0.3846], ["C", 0.5, 0.8333, 0.3846], ["C", 0.5, 0.3333, 0.3846], ["C", 0.6667, 0.6667, 0.3846], ["C", 0.8333, 0.0, 0.3846], ["C", 0.6667, 0.1667, 0.3846], ["C", 0.8333, 0.5, 0.3846], ["C", 0.0, 0.8333, 0.3846], ["C", 0.0, 0.3333, 0.3846], ["H", 0.1667, 0.6667, 0.3599], ["H", 0.3333, 0.0, 0.3599], ["H", 0.1667, 0.1667, 0.3599], ["H", 0.3333, 0.5, 0.3599], ["H", 0.5, 0.8333, 0.3599], ["H", 0.5, 0.3333, 0.3599], ["H", 0.6667, 0.6667, 0.3599], ["H", 0.8333, 0.0, 0.3599], ["H", 0.6667, 0.1667, 0.3599], ["H", 0.8333, 0.5, 0.3599], ["H", 0.0, 0.8333, 0.3599], ["H", 0.0, 0.3333, 0.3599], ["Si", 0.9995, 0.5023, 0.0002], ["Si", 0.1634, 0.8315, 0.0019], ["Si", 0.9978, 0.0075, 0.0031], ["Si", 0.1716, 0.3364, 0.9978], ["Si", 0.3305, 0.6687, 0.9997], ["Si", 0.3267, 0.1648, 0.9988], ["Si", 0.5006, 0.5008, 0.9983], ["Si", 0.6702, 0.834, 0.9985], ["Si", 0.4999, 0.0021, 0.0001], ["Si", 0.6663, 0.3335, 0.0008], ["Si", 0.8274, 0.6636, 0.9995], ["Si", 0.8293, 0.1656, 0.0007], ["C", 0.165, 0.6671, 0.0158], ["C", 0.3315, 0.9998, 0.0136], ["C", 0.1677, 0.1709, 0.0155], ["C", 0.3346, 0.5035, 0.0133], ["C", 0.5006, 0.8345, 0.0126], ["C", 0.4973, 0.3319, 0.013], ["C", 0.6641, 0.6664, 0.0144], ["C", 0.8292, 0.0014, 0.0155], ["C", 0.6655, 0.1671, 0.0155], ["C", 0.8327, 0.4999, 0.0145], ["C", 0.9972, 0.8348, 0.0138], ["C", 0.0, 0.3333, 0.0122], ["Si", 0.1664, 0.6666, 0.0585], ["Si", 0.3331, 0.0002, 0.0577], ["Si", 0.1676, 0.1683, 0.0582], ["Si", 0.3339, 0.5007, 0.0572], ["Si", 0.5003, 0.8331, 0.0572], ["Si", 0.4991, 0.333, 0.0573], ["Si", 0.6656, 0.6664, 0.0576], ["Si", 0.8319, 0.0001, 0.0584], ["Si", 0.6666, 0.1665, 0.0584], ["Si", 0.8331, 0.4999, 0.0579], ["Si", 0.9992, 0.8332, 0.0579], ["Si", 0.0002, 0.333, 0.0572], ["C", 0.1667, 0.5, 0.0723], ["C", 0.3333, 0.8333, 0.0723], ["C", 0.1667, 1.0, 0.0723], ["C", 0.3333, 0.3333, 0.0723], ["C", 0.5, 0.6667, 0.0723], ["C", 0.5, 0.1667, 0.0723], ["C", 0.6667, 0.5, 0.0723], ["C", 0.8333, 0.8333, 0.0723], ["C", 0.6667, 1.0, 0.0723], ["C", 0.8333, 0.3333, 0.0723], ["C", 0.0, 0.6667, 0.0723], ["C", 0.0, 0.1667, 0.0723], ["Si", 0.1667, 0.5, 0.1159], ["Si", 0.3333, 0.8333, 0.1159], ["Si", 0.1667, 1.0, 0.1159], ["Si", 0.3333, 0.3333, 0.1159], ["Si", 0.5, 0.6667, 0.1159], ["Si", 0.5, 0.1667, 0.1159], ["Si", 0.6667, 0.5, 0.1159], ["Si", 0.8333, 0.8333, 0.1159], ["Si", 0.6667, 1.0, 0.1159], ["Si", 0.8333, 0.3333, 0.1159], ["Si", 0.0, 0.6667, 0.1159], ["Si", 0.0, 0.1667, 0.1159], ["C", 0.1667, 0.6667, 0.1305], ["C", 0.3333, 0.0, 0.1305], ["C", 0.1667, 0.1667, 0.1305], ["C", 0.3333, 0.5, 0.1305], ["C", 0.5, 0.8333, 0.1305], ["C", 0.5, 0.3333, 0.1305], ["C", 0.6667, 0.6667, 0.1305], ["C", 0.8333, 0.0, 0.1305], ["C", 0.6667, 0.1667, 0.1305], ["C", 0.8333, 0.5, 0.1305], ["C", 0.0, 0.8333, 0.1305], ["C", 0.0, 0.3333, 0.1305], ["Si", 0.1667, 0.6667, 0.1739], ["Si", 0.3333, 0.0, 0.1739], ["Si", 0.1667, 0.1667, 0.1739], ["Si", 0.3333, 0.5, 0.1739], ["Si", 0.5, 0.8333, 0.1739], ["Si", 0.5, 0.3333, 0.1739], ["Si", 0.6667, 0.6667, 0.1739], ["Si", 0.8333, 0.0, 0.1739], ["Si", 0.6667, 0.1667, 0.1739], ["Si", 0.8333, 0.5, 0.1739], ["Si", 0.0, 0.8333, 0.1739], ["Si", 0.0, 0.3333, 0.1739], ["C", 1.0, 0.5, 0.1883], ["C", 0.1667, 0.8333, 0.1883], ["C", 0.0, 0.0, 0.1883], ["C", 0.1667, 0.3333, 0.1883], ["C", 0.3333, 0.6667, 0.1883], ["C", 0.3333, 0.1667, 0.1883], ["C", 0.5, 0.5, 0.1883], ["C", 0.6667, 0.8333, 0.1883], ["C", 0.5, 1.0, 0.1883], ["C", 0.6667, 0.3333, 0.1883], ["C", 0.8333, 0.6667, 0.1883], ["C", 0.8333, 0.1667, 0.1883], ["Si", 1.0, 0.5, 0.2319], ["Si", 0.1667, 0.8333, 0.2319], ["Si", 0.0, 0.0, 0.2319], ["Si", 0.1667, 0.3333, 0.2319], ["Si", 0.3333, 0.6667, 0.2319], ["Si", 0.3333, 0.1667, 0.2319], ["Si", 0.5, 0.5, 0.2319], ["Si", 0.6667, 0.8333, 0.2319], ["Si", 0.5, 1.0, 0.2319], ["Si", 0.6667, 0.3333, 0.2319], ["Si", 0.8333, 0.6667, 0.2319], ["Si", 0.8333, 0.1667, 0.2319], ["C", 0.1667, 0.6667, 0.2464], ["C", 0.3333, 0.0, 0.2464], ["C", 0.1667, 0.1667, 0.2464], ["C", 0.3333, 0.5, 0.2464], ["C", 0.5, 0.8333, 0.2464], ["C", 0.5, 0.3333, 0.2464], ["C", 0.6667, 0.6667, 0.2464], ["C", 0.8333, 0.0, 0.2464], ["C", 0.6667, 0.1667, 0.2464], ["C", 0.8333, 0.5, 0.2464], ["C", 0.0, 0.8333, 0.2464], ["C", 0.0, 0.3333, 0.2464], ["H", 0.1667, 0.6667, 0.2711], ["H", 0.3333, 0.0, 0.2711], ["H", 0.1667, 0.1667, 0.2711], ["H", 0.3333, 0.5, 0.2711], ["H", 0.5, 0.8333, 0.2711], ["H", 0.5, 0.3333, 0.2711], ["H", 0.6667, 0.6667, 0.2711], ["H", 0.8333, 0.0, 0.2711], ["H", 0.6667, 0.1667, 0.2711], ["H", 0.8333, 0.5, 0.2711], ["H", 0.0, 0.8333, 0.2711], ["H", 0.0, 0.3333, 0.2711], ["O", 0.1707, 0.979, 0.7878], ["Hf", 0.7453, 0.2256, 0.8699], ["Hf", 0.638, 0.1239, 0.7628], ["O", 0.6728, 0.3155, 0.9631], ["O", 0.9263, 0.424, 0.8567], ["O", 0.6946, 0.8484, 0.6688], ["Hf", 0.3997, 0.5458, 0.8644], ["O", 0.0622, 0.7081, 0.8474], ["O", 0.8964, 0.1746, 0.8919], ["Si", 0.1593, 0.6671, 0.9476], ["O", 0.0935, 0.1306, 0.9135], ["O", 0.8423, 0.6697, 0.6696], ["O", 0.6888, 0.3381, 0.668], ["O", 0.7776, 0.5653, 0.8138], ["Hf", 0.6993, 0.6778, 0.929], ["O", 0.1954, 0.3458, 0.9607], ["O", 0.6339, 0.4541, 0.7153], ["O", 0.1911, 0.1154, 0.8549], ["Si", 0.835, 0.0077, 0.6824], ["O", 0.8699, 0.8026, 0.8434], ["Hf", 0.1096, 0.5969, 0.7524], ["O", 0.9253, 0.0861, 0.8314], ["Hf", 0.1201, 0.9785, 0.9361], ["O", 0.1354, 0.1948, 0.7694], ["O", 0.5055, 0.4972, 0.9604], ["O", 0.3558, 0.1733, 0.7435], ["O", 0.2743, 0.6403, 0.8502], ["O", 0.1526, 0.6757, 0.9115], ["Hf", 0.0942, 0.5331, 0.8232], ["Si", 0.192, 0.0837, 0.7585], ["O", 0.9417, 0.6051, 0.726], ["O", 0.3835, 0.2275, 0.9003], ["O", 0.1228, 0.352, 0.831], ["O", 0.4574, 0.4372, 0.8395], ["O", 0.0611, 0.6695, 0.7907], ["O", 0.6626, 0.3473, 0.854], ["O", 0.3322, 0.422, 0.7216], ["O", 0.3056, 0.6767, 0.9622], ["O", 0.4997, 0.5027, 0.6682], ["O", 0.4423, 0.8321, 0.8929], ["Hf", 0.0082, 0.8093, 0.8085], ["Hf", 0.3374, 0.3567, 0.9275], ["O", 0.7338, 0.2603, 0.7311], ["Hf", 0.2575, 0.8013, 0.8749], ["O", 0.2997, 0.1495, 0.9611], ["Hf", 0.8339, 0.5631, 0.8586], ["Hf", 0.8355, 0.418, 0.7026], ["O", 0.2035, 0.9457, 0.8986], ["O", 0.9973, 0.0332, 0.9665], ["O", 0.4911, 0.5571, 0.906], ["Si", 0.3039, 0.0941, 0.8761], ["O", 0.6604, 0.1776, 0.9114], ["Hf", 0.8721, 0.033, 0.9283], ["Hf", 0.0775, 0.2086, 0.8674], ["O", 0.4841, 0.977, 0.6701], ["Hf", 0.756, 0.8801, 0.8232], ["O", 0.5806, 0.7518, 0.8531], ["Hf", 0.7504, 0.8729, 0.7512], ["Hf", 0.2013, 0.473, 0.6967], ["O", 0.1955, 0.8075, 0.7297], ["Hf", 0.3688, 0.8423, 0.705], ["O", 0.1671, 0.8353, 0.6703], ["Hf", 0.4294, 0.5955, 0.764], ["O", 0.8334, 0.7786, 0.7232], ["O", 0.0322, 0.4198, 0.7236], ["O", 0.0935, 0.9927, 0.7294], ["O", 0.1634, 0.3227, 0.6667], ["O", 0.9118, 0.8622, 0.9228], ["O", 0.0052, 0.4867, 0.6688], ["O", 0.5731, 0.7098, 0.7282], ["Hf", 0.9988, 0.2221, 0.794], ["O", 0.8205, 0.0235, 0.7181], ["O", 0.3758, 0.0132, 0.8576], ["O", 0.3466, 0.1836, 0.6704], ["O", 0.4969, 0.4658, 0.777], ["O", 0.834, 0.1454, 0.6666], ["O", 0.6951, 0.8419, 0.9613], ["O", 0.3256, 0.6632, 0.6699], ["O", 0.0195, 0.5268, 0.9626], ["Si", 0.6574, 0.1702, 0.9478], ["O", 0.5177, 0.0275, 0.9622], ["O", 0.8019, 0.1537, 0.9608], ["O", 0.1563, 0.8163, 0.9625], ["O", 0.2343, 0.3885, 0.8899], ["O", 0.8728, 0.8631, 0.7858], ["O", 0.251, 0.5761, 0.7853], ["O", 0.5817, 0.2224, 0.7925], ["O", 0.7033, 0.8812, 0.9035], ["O", 0.9743, 0.3917, 0.7867], ["Hf", 0.4224, 0.3073, 0.7081], ["O", 0.8093, 0.6468, 0.9629], ["O", 0.5943, 0.7732, 0.787], ["Si", 0.5929, 0.8766, 0.8775], ["Hf", 0.0295, 0.8121, 0.7066], ["O", 0.6634, 0.0163, 0.854], ["O", 0.3015, 0.6466, 0.7286], ["O", 0.9738, 0.9926, 0.6691], ["Hf", 0.6647, 0.6375, 0.6974], ["Hf", 0.5791, 0.3961, 0.8099], ["O", 0.5057, 0.9506, 0.7383], ["O", 0.783, 0.0646, 0.7793], ["O", 0.7657, 0.5917, 0.8975]]}, "definitions": "The barrier for holes is the channel's valence edge less the insulator's, and that for electrons is the insulator's conduction edge less the channel's. By our own rule, the glass's valence edge passes over one filled level for every 20 anions, which in oxides usually puts it 0.2 to 0.7 eV under the highest, and with nitrogen can put it further. Its conduction edge passes over up to as many empty levels that are spread over fewer than ten atoms.", "run_times": ["r²SCAN and HSE06 on the channel's crystal (8 atoms): 8 s on 16 vCPUs (Intel Xeon).", "melt, quench and vibrations of the glass with PET-MAD, 6 runs (105 atoms): 2,193 to 2,435 s each on 4 vCPUs (AMD EPYC).", "r²SCAN relaxation of the glass in the DFT code, 6 runs (105 atoms): 224 to 977 s each on 16 vCPUs (AMD EPYC, Intel Xeon).", "levels of the glass in the DFT code, once with HSE06 and twice with dielectric-dependent PBE0, 6 runs (105 atoms): 405 to 776 s each on 16 vCPUs (AMD EPYC, Intel Xeon).", "melt and quench of the insulator on the channel with PET-MAD, 10 runs (270 atoms): 1,029 to 2,276 s each on 16 vCPUs (AMD EPYC).", "r²SCAN relaxation of the stack in the DFT code, 10 runs (366 atoms): 193 to 1,001 s each on 16 vCPUs (AMD EPYC, Intel Xeon)."]}